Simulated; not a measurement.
{"formula": "Cs2Li2SiO4", "space_group": "P-1", "property": "refractive index and optical absorption", "method": {"name": "r²SCAN by independent particles, moved to HSE06's gap, without excitons, local fields, phonons or spin–orbit coupling", "program": "dft", "known_error": "In our tests on 54 crystals with direct gaps over 1.2 eV, it missed the refractive index measured below the gap by 3% on average, while Abbe numbers were about a quarter too high, and absorption near the edge was often only half the measured."}, "notes": ["The remaining notes are on the crystal's structure and ground state.", "The gap in r²SCAN is typically 20 to 30% too narrow, by our tests."], "values": {"refractive_index_at_long_wavelengths": 1.69, "electronic_permittivity": 2.85, "refractive_index_at_589_nm": 1.71, "refractive_index_at_589_nm_by_polarisation": {"at 48° from c": 1.69, "at 38° from b": 1.71, "at 11° from a": 1.71}, "birefringence_at_long_wavelengths": 0.022, "birefringence_at_589_nm": 0.024, "abbe_number": 53, "onset_of_direct_absorption_at_1_per_μm_eV": 6.1, "onset_above_band_gap_eV": 0.56, "onset_of_direct_absorption_at_10_per_μm_eV": 6.62, "direct_absorption_at_589_nm_per_μm": 0, "efficiency_of_an_ideal_solar_cell_0.5_μm_thick_by_direct_absorption_percent": 0.0}, "structure": {"cell": {"a": 5.551, "b": 5.749, "c": 9.307, "alpha": 84.06, "beta": 76.61, "gamma": 87.33}, "sites": [["Cs", "2i", 0.0173, 0.152, 0.2862], ["Cs", "2i", 0.2876, 0.7329, 0.0168], ["Li", "2i", 0.1979, 0.5891, 0.421], ["Li", "2i", 0.4346, 0.1866, 0.4396], ["Si", "2i", 0.359, 0.3164, 0.7024], ["O", "2i", 0.149, 0.3589, 0.5994], ["O", "2i", 0.237, 0.2057, 0.8694], ["O", "2i", 0.4241, 0.8595, 0.3896], ["O", "2i", 0.4952, 0.4422, 0.2939]], "relaxed_in": "r²SCAN", "starting_structure": "a calculated one from the Materials Project"}, "ground_state": {"method": "r²SCAN", "program": "dft", "energy_above_hull_meV_per_atom": 0, "magnetic_order": "none"}, "notes_on_the_results": {"notes": ["Every transition is moved up by 0.89 eV, which makes the least direct gap 5.68 eV, as in HSE06. The band gap in HSE06 is 5.53 eV, and without phonons nothing is absorbed between the two.", "The transition across r²SCAN's least direct gap, at Γ, is forbidden or nearly so: its Kane energy 2|p|²/m is under 0.01 eV. The first transition at that point whose mean Kane energy is 1 eV or more lies 0.85 eV higher.", "Direct absorption that is under 1 per μm, but can still matter in a thick piece, begins at the least direct gap of 5.68 eV.", "Some polarisation reaches 1 per μm at 5.96 eV, and at 6.26 eV all of them do, a spread of 0.30 eV. The first polarisation lies at 40° from c and the last at 50° from b, 76° apart.", "Up to 13 eV, the mean ε₂, smoothed, has a peak of 2.8 at 8.5 eV.", "The onsets share the error of HSE06's gap. In our tests on crystals other than halides to which it gave 4 to 6 eV, HSE06 missed 14 measured band gaps by 0.4 eV on average, nearly always too narrow, and 28 edges of absorption by as much, either way."]}, "run_times": {"this_property": ["HSE06 single point with band energies (18 atoms, 24 k-points, bands at 4 k-points): 18 s on 16 vCPUs (AMD EPYC).", "r²SCAN single point with independent-particle optics, 2 runs (18 atoms, 60 k-points): 10 s (1 k-point for the optics, 37 empty bands) and 1.7 min (60 empty bands) on 16 vCPUs (AMD EPYC).", "Together these used 34 vCPU-minutes."]}}